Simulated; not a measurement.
{"formula": "MgZnTe2", "space_group": "R3m", "property": "lattice thermal conductivity", "of": {"temperature_K": 300}, "method": {"name": "the phonons' Boltzmann equation with three-phonon, four-phonon and isotope scattering, and wave-like tunnelling between branches, on forces from r²SCAN+rVV10", "program": "The DFT code, phono3py 4.13 and FourPhonon 1.3, with our own scripts for the force constants", "known_error": "In our test of r²SCAN near 300 K on 44 crystals that are bonded in three dimensions, it lay typically 13% above single crystals' measured values and 50% above polycrystals', and one in ten was off by a factor of 2."}, "notes": ["Mg and Zn are ordered here on sites with like surroundings, over which a real sample may mix them at random. The conductivity is the ordered model's. Scattering by disorder is left out, so the disordered alloy's may be several times lower, above all where it mixes unlike masses.", "The conductivity is a mean over directions, for the perfect lattice as it is at 0 K, whether or not that survives to this temperature.", "The force constants were fitted to the forces in 150 randomly displaced supercells, with Born charges found by perturbation theory with r²SCAN.", "The strongest bonds set the cubic forces' share, which says little of a loosely held atom.", "The carriers' medians are weighted by the heat that each mode carries, and that of the free path needn't be the product of the other two. These medians follow whichever modes still carry the heat, so more scattering can raise them.", "Branches are counted from the lowest at each wavevector.", "The phonons' mesh has 3,249 wavevectors, and a listed mode's share of the heat is that of all its equivalent wavevectors together. The modes nearest Γ also stand for the longer waves that the mesh misses, so their shares, and those of the lowest frequencies, depend on the mesh. The four-phonon rates are sampled at random, so the lifetime and share of a mode that is scattered mostly that way can be far off.", "Tunnelling between branches is in the conductivity, and is left out of the shares of the heat and of the medians.", "The grains' walls are taken to scatter every phonon. The values by axis within one grain include tunnelling.", "An element's sites are numbered in the order in which the structure lists them.", "Wavevectors q are in the reciprocal axes of the conventional cell.", "The values leave out spin–orbit coupling.", "The remaining notes are on the crystal's structure and ground state.", "The gap in r²SCAN+rVV10 is typically 20 to 30% too narrow, by our tests.", "With spin–orbit coupling a gap in r²SCAN+rVV10 is usually too narrow, so it needn't be nearer the real one than the gap without."], "caution": "The crystal's structure or ground state is in some doubt; see the notes after the results.", "structure": {"cell": {"a": 4.413, "c": 21.85}, "sites": [["Mg", "3a", 0, 0, 0], ["Zn", "3a", 0, 0, 0.4994], ["Te", "3a", 0, 0, 0.1277], ["Te", "3a", 0, 0, 0.6202]], "relaxed_in": "r²SCAN+rVV10", "starting_structure": "a calculated one from the Alexandria database"}, "values": {"conductivity_W_per_m_K": 9.6, "conductivity_by_axis_W_per_m_K": {"a": 9.9, "b": 9.9, "c": 9.0}, "isotopically_pure_conductivity_W_per_m_K": 9.9, "conductivity_in_100_nm_grains_W_per_m_K": 4.8, "conductivity_by_axis_within_one_100_nm_grain_W_per_m_K": {"a": 5.2, "b": 5.2, "c": 4.0}, "frequency_below_which_heat_is_carried_in_100_nm_grains_cm-1": {"50%": 50, "90%": 86}, "percent_of_heat_by_the_lowest_three_branches_in_100_nm_grains": 61, "lattice_thermal_diffusivity_mm2_per_s": 7.5, "isochoric_heat_capacity_MJ_per_m3_K": 1.28, "heat_carriers": {"median_free_path_nm": 81, "median_speed_km_per_s": 1.9, "median_lifetime_ps": 52, "percent_of_heat_capacity_that_carries_half_the_heat": 2.1}, "frequency_below_which_heat_is_carried_cm-1": {"50%": 36, "90%": 73}, "percent_of_heat_by_frequency_cm-1": {"0 to 10": 6, "10 to 20": 13, "20 to 30": 20, "30 to 40": 17, "40 to 50": 13, "50 to 60": 9, "60 to 70": 10, "70 to 80": 5, "80 to 90": 2, "over 90": 5}, "percent_of_heat_by_branch": {"1": 26, "2": 29, "3": 20, "4": 10, "5": 13, "6": 1, "7 to 12": 1}, "modes_that_carry_the_most_heat": [{"branch": 3, "at": "q = (1/19, 0, 0)", "equivalent_wavevectors": 6, "frequency_cm-1": 18, "speed_km_per_s": 4.0, "lifetime_ps": 160, "percent_of_heat": 2.8}, {"branch": 3, "at": "q = (0, 0, 1/3)", "equivalent_wavevectors": 2, "frequency_cm-1": 21, "speed_km_per_s": 4.1, "lifetime_ps": 300, "percent_of_heat": 2.4}, {"branch": 3, "at": "q = (0, 1/19, 1/3)", "equivalent_wavevectors": 6, "frequency_cm-1": 26, "speed_km_per_s": 3.7, "lifetime_ps": 160, "percent_of_heat": 2.3}, {"branch": 3, "at": "q = (1/19, 0, 1/3)", "equivalent_wavevectors": 6, "frequency_cm-1": 25, "speed_km_per_s": 3.6, "lifetime_ps": 160, "percent_of_heat": 2.1}, {"branch": 1, "at": "q = (1/19, 0, 0)", "equivalent_wavevectors": 6, "frequency_cm-1": 8, "speed_km_per_s": 2.0, "lifetime_ps": 480, "percent_of_heat": 2.1}, {"branch": 2, "at": "q = (1/19, 0, 0)", "equivalent_wavevectors": 6, "frequency_cm-1": 9, "speed_km_per_s": 2.0, "lifetime_ps": 440, "percent_of_heat": 2.0}, {"branch": 3, "at": "q = (1/19, 1/19, 0)", "equivalent_wavevectors": 6, "frequency_cm-1": 30, "speed_km_per_s": 3.6, "lifetime_ps": 140, "percent_of_heat": 1.6}, {"branch": 2, "at": "q = (1/19, 0, 1/3)", "equivalent_wavevectors": 6, "frequency_cm-1": 14, "speed_km_per_s": 2.0, "lifetime_ps": 300, "percent_of_heat": 1.3}], "heat_capacity_weighted_anharmonic_linewidth_percent_of_frequency": 0.95, "cubic_forces_at_classical_thermal_displacements_percent_of_harmonic": 22, "four_phonon_percent_of_heat_carrying_phonons_scattering": 18, "tunnelling_percent_of_conductivity": 1}, "ground_state": {"method": "r²SCAN+rVV10", "program": "dft", "energy_above_hull_meV_per_atom": 24, "magnetic_order": "none"}, "notes_on_the_results": {"notes": ["The conductivity would be 25% higher without four-phonon scattering, and 1% lower in the relaxation-time approximation.", "Our own correction for the longest sound waves, which phono3py's mesh samples poorly, gives 9% of the conductivity.", "By the fitted force constants, the lowest optical mode at Γ is 40 cm⁻¹, moving the atoms mostly perpendicular to c, with 74% of its kinetic energy on Te (47% on Te2 and 27% on Te1) and 17% on Zn; and the lowest mode of the waves that double the cell, at q = (0, 0, 3/2), is 27 cm⁻¹, moving the atoms mostly perpendicular to c, with 68% of its kinetic energy on Te (49% on Te1 and 19% on Te2) and 29% on Zn. Under 40 cm⁻¹ the fit can be off by tens of cm⁻¹, and can hide a weak instability. A mode can be low because its atoms are heavy, so these shares needn't show which atom is held most loosely.", "A separate calculation of its harmonic spectrum, by frozen waves, found no imaginary mode at its own wavevectors.", "The remaining notes are on the crystal's structure and ground state.", "Another structure of this formula, one from Alexandria in space group I-42d, lies 9 meV per atom below the crystal."]}, "run_times": {"this_property": ["Drawing of randomly displaced supercells: 1 s on 4 vCPUs (AMD EPYC).", "r²SCAN+rVV10 single point, 98 runs: from 8 s (20 atoms, 16 k-points) to 20 s (32 atoms, 18 k-points) on 16 vCPUs (AMD EPYC), summing to 19 min.", "r²SCAN+rVV10 single point, 56 runs: from 9 s (16 atoms, 2×2×2 k-mesh) to 24 s (24 atoms, 2×2×2 k-mesh) on 4 vCPUs (AMD EPYC), summing to 17 min.", "r²SCAN DFPT permittivity and Born charges with their ground state (4 atoms, 108 k-points, 500-point k-mesh for the density and further k-points of its own for the field's response): 87 s on 4 vCPUs (AMD EPYC).", "phono3py and FourPhonon, phonon Boltzmann transport with three-phonon scattering and randomly sampled four-phonon processes, after a fit of force constants to given forces (4 atoms, 3,249 three-phonon q-points): 2.5 min on 16 vCPUs (AMD EPYC).", "Together these used 7.1 vCPU-hours."]}}